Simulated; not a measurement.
{"material": "Ni(111) on Si₂N₂O(110) (sinoite structure)", "family": "metal films on covalent crystals", "design": {"metal": "Ni(111)", "substrate": "Si2N2O(110)"}, "interface": "Ni(111) on Si₂N₂O(110) (sinoite structure)", "metal_structure": "fcc", "model": "A clean film on a clean face, at 0 K. It is strained to a common cell with at least six of its atoms to a layer, and never to a smaller one or a multiple of that, even where the two lattices match, so it usually meets the face at many different sites. The work of adhesion is the work to part them, or twice the metal's surface energy if that is less. The contact angle follows from it by the Young–Dupré equation.", "method": "r²SCAN+rVV10 with PAW at 450 eV, in the DFT code. The learned potential PET-MAD searched for the face's reconstruction and the film's placing, and DFT relaxed the lowest that it found, with the ceramic's lower half held and the film's outer layers rigid. There is no dipole correction. Each material's crystal and surface energy, and an insulator's band edges, were calculated once beforehand, and aren't among this design's timed runs.", "check_against_measurements": {"summary": "This method failed its check. The work of adhesion was compared with published wetting, mostly read at second hand. Nearly all is of liquid drops, whose works were divided by 0.78, the median ratio of the liquids' measured tensions to the calculated surface energies. On 27 pairs, changes were 0.65 J/m² off, where 0.45 was allowed and predicting none gives 0.61, and the values were 0.7 J/m² too high on average, perhaps because the measured faces were oxidised. Changes of metal on one crystal were 0.44 off, against 0.70, and changes of crystal 0.92, against 0.36. The angle was not scored, and the height and the barrier are unchecked. Only six of the listed crystals were compared, and no film of Sb, Bi or a compound.", "properties": {}}, "warnings": ["The pair was screened for reactions by a potential with no spin, which can miss this metal's."], "work_of_adhesion_J_per_m2": 2.07, "work_to_part_J_per_m2": 2.07, "work_to_part_before_sides_relax_J_per_m2": 3.11, "work_to_part_by_PET_MAD_J_per_m2": 1.84, "given_back_as_sides_relax_J_per_m2": {"film": 0.19, "ceramic": 0.84}, "contact_angle_degrees": 99, "metal_surface_energy_J_per_m2": 2.47, "ceramic_surface_energy_mean_of_both_faces_J_per_m2": 2.17, "first_layer_above_highest_ceramic_atom_angstrom": 1.77, "first_layer_to_nearest_ceramic_atom": {"Ni–N": {"least_angstrom": 1.9, "mean_angstrom": 2.71, "film_atoms": 15, "film_atoms_near_the_least": 5, "near_means_within_angstrom": 0.35}, "Ni–Si": {"least_angstrom": 2.17, "mean_angstrom": 2.77, "film_atoms": 15, "film_atoms_near_the_least": 6, "near_means_within_angstrom": 0.35}, "Ni–O": {"least_angstrom": 2.63, "mean_angstrom": 3.21, "film_atoms": 15, "film_atoms_near_the_least": 4, "near_means_within_angstrom": 0.35}}, "in_the_top_angstrom_of_a_cell_of_the_bare_face": "1 N, 1 Si and 1 O", "area_angstrom2": 75.8, "film_principal_strains": [0.0268, -0.0546], "angle_as_laid_between_film_shortest_in_plane_bond_and_face_shortest_repeat_degrees": 17.1, "k_mesh": [4, 3, 1], "electron_barrier_with_HSE06_edges_eV": 4.23, "ceramic_HSE06_gap_on_its_mesh_eV": 6.68, "barrier_range_over_the_middle_atoms_eV": 0.37, "barrier_definition": "The bulk's HSE06 conduction edge, lined up on the electrostatic potential at the slab's middle atoms, less the slab's r²SCAN+rVV10 Fermi level. The range is the span of those atoms' line-ups. That span is between single sites of a thin, relaxed slab, and isn't the mean's error. In 173 test designs the innermost atoms alone moved the mean by at most about 0.25 eV.", "bulk_HSE06_and_r2SCAN_edges_seconds_on_16_CPUs": 11, "crystals": ["Si₂N₂O is indexed in Cmc21, with a = 8.867 Å, b = 5.481 Å, c = 4.845 Å, as DFT relaxed it. It started from the Crystallography Open Database's entry 2000185, which PET-MAD relaxed first."], "structure_relaxed_by_PET_MAD": {"cell_angstrom": [[4.845, 5.212, 0.0], [-9.69, 5.212, 0.0], [0.0, 0.0, 26.71]], "elements": ["N", "N", "N", "Si", "Si", "Si", "O", "O", "O", "N", "N", "N", "Si", "Si", "Si", "Si", "Si", "Si", "N", "N", "N", "O", "O", "O", "Si", "Si", "Si", "N", "N", "N", "N", "N", "N", "Si", "Si", "Si", "O", "O", "O", "N", "N", "N", "Si", "Si", "Si", "Si", "Si", "Si", "N", "N", "N", "O", "O", "O", "Si", "Si", "Si", "N", "N", "N", "Ni", "Ni", "Ni", "Ni", "Ni", "Ni", "Ni", "Ni", "Ni", "Ni", "Ni", "Ni", "Ni", "Ni", "Ni", "Ni", "Ni", "Ni", "Ni", "Ni", "Ni", "Ni", "Ni", "Ni", "Ni", "Ni", "Ni", "Ni", "Ni", "Ni", "Ni", "Ni", "Ni", "Ni", "Ni", "Ni", "Ni", "Ni", "Ni", "Ni", "Ni", "Ni", "Ni", "Ni", "Ni", "Ni", "Ni", "Ni", "Ni", "Ni", "Ni", "Ni", "Ni", "Ni", "Ni", "Ni", "Ni", "Ni", "Ni", "Ni"], "positions_angstrom": [[-4.111, 8.707, 5.5], [0.734, 3.495, 5.5], [-4.111, 3.495, 5.5], [-2.609, 9.068, 5.913], [2.236, 3.856, 5.913], [-2.609, 3.856, 5.913], [-2.027, 5.338, 6.029], [-6.872, 5.338, 6.029], [2.818, 5.338, 6.029], [-1.66, 7.904, 6.653], [-6.505, 7.904, 6.653], [-1.66, 2.692, 6.653], [-4.81, 2.925, 6.9], [-4.81, 8.137, 6.9], [0.035, 2.925, 6.9], [-2.415, 6.454, 7.186], [-7.26, 6.454, 7.186], [2.43, 6.454, 7.186], [-4.095, 6.64, 7.472], [0.75, 1.427, 7.472], [0.75, 6.64, 7.472], [-4.623, 9.217, 8.137], [0.222, 4.005, 8.137], [-4.623, 4.005, 8.137], [-0.002, 5.551, 8.589], [-4.847, 5.551, 8.589], [-0.002, 0.339, 8.589], [-1.678, 5.931, 8.65], [-6.523, 5.931, 8.65], [3.167, 5.931, 8.65], [-4.09, 5.75, 10.121], [-8.937, 5.718, 10.118], [0.752, 5.706, 10.131], [-2.413, 6.11, 10.213], [-7.27, 6.11, 10.211], [2.421, 6.089, 10.202], [-2.132, 7.592, 10.828], [-7.034, 7.614, 10.789], [-2.182, 2.412, 10.659], [-6.513, 5.002, 11.303], [3.175, 5.001, 11.332], [-1.665, 4.987, 11.285], [-0.004, 5.24, 11.612], [-4.836, 5.233, 11.583], [-4.832, 10.426, 11.588], [-2.408, 8.775, 11.918], [2.427, 3.552, 11.929], [-2.423, 3.533, 11.819], [-4.095, 8.986, 12.157], [0.759, 3.826, 12.237], [-4.087, 3.8, 12.131], [-4.521, 6.386, 12.688], [0.364, 1.182, 12.652], [0.23, 6.461, 12.665], [0.043, 7.962, 13.306], [-4.8, 7.877, 13.301], [-0.04, 2.653, 13.251], [-1.638, 8.444, 13.443], [-6.505, 8.213, 13.399], [-1.713, 2.958, 13.243], [-6.457, 11.352, 15.244], [-4.763, 13.062, 15.397], [-7.061, 13.71, 15.021], [-9.336, 14.368, 15.273], [-11.624, 14.993, 14.917], [-4.142, 10.651, 15.252], [-3.286, 14.864, 15.242], [-5.529, 15.482, 15.266], [-7.8, 16.116, 15.257], [-10.039, 16.738, 15.231], [-2.538, 12.384, 14.858], [-8.757, 12.021, 15.214], [-11.115, 12.642, 15.133], [-8.52, 18.57, 15.222], [-1.055, 14.222, 15.102], [-5.668, 10.178, 17.181], [-4.036, 11.906, 17.27], [-6.293, 12.66, 17.228], [-8.548, 13.327, 17.226], [-10.84, 14.032, 17.185], [-13.096, 14.701, 17.208], [-2.456, 13.645, 17.153], [-4.683, 14.429, 17.276], [-6.958, 15.053, 17.19], [-9.228, 15.764, 17.253], [-11.522, 16.418, 17.046], [-7.91, 10.922, 17.226], [-5.36, 16.847, 17.187], [-7.618, 17.501, 17.222], [-9.898, 18.182, 17.19], [-4.794, 9.132, 19.209], [-3.179, 10.869, 19.209], [-5.44, 11.564, 19.209], [-7.701, 12.259, 19.209], [-9.962, 12.954, 19.209], [-12.223, 13.649, 19.209], [-1.564, 12.607, 19.209], [-3.825, 13.302, 19.209], [-6.086, 13.997, 19.209], [-8.347, 14.692, 19.209], [-10.608, 15.386, 19.209], [-2.21, 15.039, 19.209], [-4.471, 15.734, 19.209], [-6.732, 16.429, 19.209], [-8.993, 17.124, 19.209], [-6.732, 11.217, 21.21], [-5.117, 12.954, 21.21], [-7.378, 13.649, 21.21], [-9.639, 14.344, 21.21], [-11.9, 15.039, 21.21], [-4.471, 10.522, 21.21], [-3.502, 14.692, 21.21], [-5.763, 15.386, 21.21], [-8.024, 16.081, 21.21], [-10.285, 16.776, 21.21], [-2.856, 12.259, 21.21], [-8.993, 11.912, 21.21], [-11.254, 12.607, 21.21], [-8.67, 18.514, 21.21], [-1.241, 13.997, 21.21]]}, "structure_relaxed_by_DFT": {"cell_angstrom": [[4.845, 5.212, 0.0], [-9.69, 5.212, 0.0], [0.0, 0.0, 26.71]], "elements": ["N", "N", "N", "Si", "Si", "Si", "O", "O", "O", "N", "N", "N", "Si", "Si", "Si", "Si", "Si", "Si", "N", "N", "N", "O", "O", "O", "Si", "Si", "Si", "N", "N", "N", "N", "N", "N", "Si", "Si", "Si", "O", "O", "O", "N", "N", "N", "Si", "Si", "Si", "Si", "Si", "Si", "N", "N", "N", "O", "O", "O", "Si", "Si", "Si", "N", "N", "N", "Ni", "Ni", "Ni", "Ni", "Ni", "Ni", "Ni", "Ni", "Ni", "Ni", "Ni", "Ni", "Ni", "Ni", "Ni", "Ni", "Ni", "Ni", "Ni", "Ni", "Ni", "Ni", "Ni", "Ni", "Ni", "Ni", "Ni", "Ni", "Ni", "Ni", "Ni", "Ni", "Ni", "Ni", "Ni", "Ni", "Ni", "Ni", "Ni", "Ni", "Ni", "Ni", "Ni", "Ni", "Ni", "Ni", "Ni", "Ni", "Ni", "Ni", "Ni", "Ni", "Ni", "Ni", "Ni", "Ni", "Ni", "Ni", "Ni", "Ni"], "positions_angstrom": [[-4.111, 8.707, 5.5], [0.734, 3.495, 5.5], [-4.111, 3.495, 5.5], [-2.609, 9.068, 5.913], [2.236, 3.856, 5.913], [-2.609, 3.856, 5.913], [-2.027, 5.338, 6.029], [-6.872, 5.338, 6.029], [2.818, 5.338, 6.029], [-1.66, 7.904, 6.653], [-6.505, 7.904, 6.653], [-1.66, 2.692, 6.653], [-4.81, 2.925, 6.9], [-4.81, 8.137, 6.9], [0.035, 2.925, 6.9], [-2.415, 6.454, 7.186], [-7.26, 6.454, 7.186], [2.43, 6.454, 7.186], [-4.095, 6.64, 7.472], [0.75, 1.427, 7.472], [0.75, 6.64, 7.472], [-4.623, 9.217, 8.137], [0.222, 4.005, 8.137], [-4.623, 4.005, 8.137], [-0.002, 5.551, 8.589], [-4.847, 5.551, 8.589], [-0.002, 0.339, 8.589], [-1.678, 5.931, 8.65], [-6.523, 5.931, 8.65], [3.167, 5.931, 8.65], [-4.097, 5.763, 10.125], [-8.945, 5.732, 10.119], [0.744, 5.716, 10.136], [-2.417, 6.123, 10.209], [-7.277, 6.128, 10.201], [2.414, 6.106, 10.196], [-2.127, 7.613, 10.797], [-7.042, 7.644, 10.742], [-2.186, 2.435, 10.63], [-6.526, 5.028, 11.302], [3.163, 5.022, 11.332], [-1.676, 5.006, 11.296], [-0.009, 5.246, 11.614], [-4.846, 5.241, 11.583], [-4.842, 10.434, 11.582], [-2.42, 8.788, 11.893], [2.417, 3.56, 11.904], [-2.433, 3.537, 11.806], [-4.113, 8.977, 12.123], [0.748, 3.822, 12.227], [-4.105, 3.792, 12.104], [-4.522, 6.371, 12.718], [0.36, 1.168, 12.67], [0.242, 6.45, 12.694], [0.008, 7.974, 13.278], [-4.83, 7.888, 13.268], [-0.046, 2.653, 13.255], [-1.661, 8.447, 13.41], [-6.528, 8.198, 13.358], [-1.717, 2.958, 13.226], [-6.522, 11.329, 15.226], [-4.834, 13.044, 15.424], [-7.135, 13.686, 15.014], [-9.394, 14.36, 15.283], [-11.68, 14.995, 14.936], [-4.217, 10.636, 15.243], [-3.344, 14.836, 15.221], [-5.593, 15.457, 15.252], [-7.856, 16.109, 15.245], [-10.105, 16.733, 15.242], [-2.613, 12.379, 14.842], [-8.816, 11.993, 15.222], [-11.154, 12.642, 15.143], [-8.562, 18.545, 15.227], [-1.098, 14.184, 15.116], [-5.666, 10.195, 17.186], [-4.021, 11.905, 17.272], [-6.299, 12.654, 17.245], [-8.558, 13.322, 17.224], [-10.848, 14.027, 17.197], [-13.092, 14.715, 17.203], [-2.455, 13.658, 17.159], [-4.694, 14.427, 17.287], [-6.972, 15.061, 17.187], [-9.23, 15.763, 17.264], [-11.496, 16.432, 17.097], [-7.913, 10.918, 17.224], [-5.359, 16.829, 17.204], [-7.618, 17.499, 17.23], [-9.887, 18.198, 17.206], [-4.753, 9.147, 19.228], [-3.138, 10.885, 19.228], [-5.399, 11.58, 19.228], [-7.66, 12.274, 19.228], [-9.921, 12.97, 19.228], [-12.182, 13.664, 19.228], [-1.523, 12.622, 19.228], [-3.784, 13.317, 19.228], [-6.045, 14.012, 19.228], [-8.306, 14.707, 19.228], [-10.567, 15.402, 19.228], [-2.169, 15.054, 19.228], [-4.43, 15.749, 19.228], [-6.691, 16.444, 19.228], [-8.952, 17.139, 19.228], [-6.691, 11.232, 21.229], [-5.076, 12.97, 21.229], [-7.337, 13.664, 21.229], [-9.598, 14.359, 21.229], [-11.859, 15.054, 21.229], [-4.43, 10.537, 21.229], [-3.461, 14.707, 21.229], [-5.722, 15.402, 21.229], [-7.983, 16.097, 21.229], [-10.244, 16.792, 21.229], [-2.815, 12.274, 21.229], [-8.952, 11.927, 21.229], [-11.213, 12.622, 21.229], [-8.629, 18.529, 21.229], [-1.2, 14.012, 21.229]]}, "run_times": ["search of a film's placings with PET-MAD (120 atoms): 83 s on 16 vCPUs (AMD EPYC).", "r²SCAN+rVV10 relaxation of a slab (120 atoms): 425 s on 60 vCPUs (AMD EPYC).", "r²SCAN+rVV10 relaxation of a slab, 4 runs (60 atoms): 36 to 915 s each on 16 vCPUs (AMD EPYC, Intel Xeon).", "r²SCAN+rVV10 levels of a slab (120 atoms): 372 s on 60 vCPUs (AMD EPYC)."]}